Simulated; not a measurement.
{"formula": "La6GeAs3Cl2", "space_group": "C2/m", "property": "plasma frequency and Fermi velocity", "method": {"name": "r²SCAN+rVV10", "program": "The DFT code and BoltzTraP2 26.3.1", "known_error": "In our tests on 28 metals, its plasma frequencies missed the measured ones by 13% in the median and were mostly too high, most of all in the magnets Fe and FeSn, at 1.7 and 2.6 times the measured."}, "notes": ["BoltzTraP2 interpolated the bands from 1241 irreducible k-points. The sums over the Fermi surface are at 300 K, without spin–orbit coupling. The plasma frequency is Drude's, unscreened. All electrons are taken to have one mean free path λ, which isn't calculated. Correlations that make electrons heavier are left out."], "structure": {"cell": {"a": 7.489, "b": 12.953, "c": 7.473, "beta": 109.44}, "sites": [["La", "4i", 0.2379, 0, 0.7411], ["La", "8j", 0.2487, 0.1622, 0.2595], ["Ge", "2a", 0, 0, 0], ["As", "2d", 0, 0.5, 0.5], ["As", "4h", 0, 0.1686, 0.5], ["Cl", "4g", 0, 0.3336, 0]], "relaxed_in": "r²SCAN+rVV10", "starting_structure": "a calculated one from the Alexandria database"}, "values": {"plasma_frequency_eV": 3.49, "rms_fermi_velocity_1e5_m_per_s": 5.64, "resistivity_times_mean_free_path_1e-16_ohm_m2": 23.6, "lowest_plasma_frequency_eV": 3.43, "highest_plasma_frequency_eV": 3.52, "resistivity_times_mean_free_path_along_best_axis_1e-16_ohm_m2": 22.6, "resistivity_times_mean_free_path_along_worst_axis_1e-16_ohm_m2": 24.6}, "ground_state": {"method": "r²SCAN+rVV10", "program": "dft", "energy_above_hull_meV_per_atom": 0, "magnetic_order": "none"}, "notes_on_the_results": {"notes": ["The plasma frequency is 3.52 eV at 14° from c, 3.51 along b and 3.43 at 14° from the normal to the bc plane, with a root mean square of 3.49. On their own k-mesh, these sums have 0.42 states per eV and atom at the Fermi level.", "The resistivity times λ is 22.6 × 10⁻¹⁶ Ω m² along b, 23.5 at 9° from the normal to the ab plane and 24.6 at 9° from a, with a harmonic mean of 23.6."]}, "run_times": {"this_property": ["r²SCAN+rVV10 single point with band energies, 7 runs (12 atoms, 135 k-points): from 20 s (bands at 77 k-points) to 75 s (bands at 1,241 k-points) on 16 vCPUs (Intel Xeon), summing to 5.3 min.", "BoltzTraP2, band interpolation and Boltzmann transport, 4 runs (12 atoms): from 2 s (5 bands, 77 irreducible k-points) to 6 s (6 bands, 1,241 irreducible k-points) on 4 vCPUs (AMD EPYC), summing to 16 s.", "Together these used 86 vCPU-minutes."]}}